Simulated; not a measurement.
{"formula": "OsO2", "space_group": "P4_2/mnm", "property": "relaxed structure and ground state", "method": {"name": "PBE0", "program": "dft", "in_general": "The crystal is relaxed with density functional theory in a plane-wave PAW code, using PBE0, a hybrid functional with a quarter of exact exchange, with spin. DFT starts from a learned potential's guess (PET-MAD or PET-OMat) where that lies near the starting structure, and from the starting structure too where the guess goes far. A few collinear magnetic orders are tried wherever a moment survives, and the relaxation keeps the starting symmetry unless such an order lowers it. All this is at 0 K, for perfectly ordered crystals, without zero-point energy, spin–orbit coupling, a Hubbard U or long-range dispersion forces. Here r²SCAN relaxes each crystal first and searches its magnetic orders. PBE0 then relaxes it again on a coarser k-mesh, and its energy is corrected to the usual mesh by the change that r²SCAN shows between the two. In HSE06, where we tested it, that leaves an error of about 2 meV per atom in an insulator, and up to 20 in a metal. Where both functionals give a crystal no moments and a gap of over 0.15 eV, and r²SCAN shows that the coarser mesh displaces its structure, that is corrected in the same way."}, "caution": "Some of these results are doubtful; see the notes after them.", "values": {"volume_Å3_per_atom": 10.72, "density_g_per_cm3": 11.48, "formation_energy_eV_per_atom": -0.93, "band_gap_eV": 1.24, "least_direct_gap_eV": 1.31, "magnetic_order": "antiferromagnetic", "net_spin_moment_μB_per_formula_unit": 0.0, "largest_atomic_spin_moment_μB": 0.89}, "structure": {"cell": {"a": 4.502, "c": 3.173}, "sites": [["Os", "2a", 0, 0, 0], ["O", "4f", 0.3065, 0.3065, 0]], "relaxed_in": "PBE0", "starting_structure": "a measured one from the Crystallography Open Database", "before_relaxation": {"space_group": "P4_2/mnm", "cell": {"a": 4.5, "c": 3.184}, "sites": [["Os", "2a", 0, 0, 0], ["O", "4f", 0.3081, 0.3081, 0]]}}, "measured": ["Measured at an unlisted temperature: a = 4.500 Å and c = 3.184 Å (Baur and Khan, Acta Crystallographica B, 1971; COD 9007542). The relaxed volume is 0.3% smaller. In the measured cell, the relaxed fractional coordinates put every atom within 0.01 Å of its measured place."], "notes_on_the_results": {"notes": ["Relaxed OsO₂: space group P4_2/mnm, 6 atoms in the primitive cell, 10.72 Å³ per atom, 11.48 g/cm³", "Neighbours: Os has 6 O (2 at 1.95 and 4 at 2.01 Å) [OsO₆ octahedron, angles 76 to 104°]. O has 3 Os (1 at 1.95 and 2 at 2.01 Å). The shortest Os–Os distance is 3.17 Å.", "Formation energy: −0.930 eV per atom, from hcp Os (space group P6_3/mmc) and O₂ molecules.", "Magnetism: antiferromagnetic, with no net moment. Spins are parallel out to 3.17 Å, and opposed in all of the Os–Os pairs at 3.56 Å and in none at 4.50 Å. The spins form alternating (100) layers, 2.3 Å apart. The moments within atomic spheres, whose radii are about 0.4 of each atom's shortest bond and so grow with it, are Os ±0.89 μB. r²SCAN's lowest order has no gap, and this order is the lowest with opposed spins that a search in r²SCAN with a U found. PBE0 didn't give both parallel and opposed spins in states that can be compared, so no energy between orders is given.", "PBE0 began from r²SCAN's result, and ran on a coarser k-mesh. r²SCAN makes this crystal a metal, unlike PBE0, so it can't correct the energy for that mesh, which may leave it off by a few meV per atom.", "r²SCAN had relaxed the crystal to 10.62 Å³ per atom.", "Band gap (PBE0): 1.24 eV, indirect, from a point near k = (0.47, 0.47, 0) to Γ. The least direct gap is 1.31 eV, at a point near k = (0.47, 0.47, 0). Here k is in the reciprocal axes of the conventional cell. On this structure r²SCAN has no gap."]}, "run_times": {"this_calculation": ["r²SCAN single point, 17 runs: from 3 s (6 atoms, 300 k-points, light settings) to 14 s (6 atoms, 1,408 k-points, spin-polarised) on 4 vCPUs (AMD EPYC), summing to 1.8 min.", "r²SCAN single point (12 atoms, 192 k-points, spin-polarised, light settings): 7 s on 16 vCPUs (AMD EPYC).", "r²SCAN relaxation (6 atoms, 588 k-points, 6 steps): 9 s on 4 vCPUs (AMD EPYC).", "r²SCAN relaxation, 2 runs (6 atoms, 588 k-points, spin-polarised, 2 steps): 4 to 7 s each on 16 vCPUs (AMD EPYC).", "r²SCAN+U single point, 20 runs: from 3 s (6 atoms, 300 k-points, light settings) to 9 s (6 atoms, 1,408 k-points, spin-polarised) on 4 vCPUs (AMD EPYC), summing to 1.8 min.", "r²SCAN+U single point, 2 runs (spin-polarised, light settings): 6 s (12 atoms, 192 k-points) and 16 s (24 atoms, 128 k-points) on 16 vCPUs.", "r²SCAN+U search for the lowest filling of the orbitals, 2 runs (6 atoms, 54 k-points, spin-polarised, light settings): 2 to 30 s each on 4 vCPUs (AMD EPYC).", "PBE0 single point, 6 runs (6 atoms, 250 k-points): from 22 s to 81 s (spin-polarised) on 16 vCPUs, summing to 5.0 min.", "PBEsol+U single point, 10 runs (6 atoms, 54 k-points, spin-polarised): 3 to 4 s each on 4 vCPUs (AMD EPYC), summing to 31 s.", "PBEsol+U search for the lowest filling of the orbitals, 2 runs (6 atoms, 54 k-points, spin-polarised, light settings): 5 to 16 s each on 4 vCPUs (AMD EPYC).", "PBE0 single point, 2 runs (6 atoms, 250 k-points, spin-polarised): 21 to 69 s each on 16 vCPUs (Intel Xeon).", "PBE0 relaxation (6 atoms, 250 k-points, spin-polarised, 5 steps): 4.9 min on 16 vCPUs (AMD EPYC).", "PBE0 relaxation (6 atoms, 250 k-points, spin-polarised, 6 steps): 2.7 min on 16 vCPUs (Intel Xeon).", "r²SCAN single point with band energies (6 atoms, 1,408 k-points, bands at 526 k-points, spin-polarised): 9 s on 16 vCPUs (AMD EPYC).", "PBE0 single point with band energies, 2 runs (6 atoms, 250 k-points, spin-polarised): 31 s (bands at 1 k-point) and 34 s (bands at 6 k-points) on 16 vCPUs (Intel Xeon).", "Together these used 4.6 vCPU-hours."]}}